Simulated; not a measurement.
{"formula": "LiAlTe2", "space_group": "I-42d", "property": "piezoelectric response", "method": {"name": "r²SCAN+rVV10, from the Berry phases and stresses of strained cells, the Born charges and the vibrations at Γ, at 0 K, with the response to a field in r²SCAN", "program": "dft", "known_error": "In our tests of r²SCAN on three crystals like wurtzite, d₃₃ was 2 to 20% from the measured one, and a soft crystal's coefficients, or those whose electrons' and atoms' parts largely cancel, can be much further off."}, "notes": ["The coefficients are the independent ones of one domain, in Voigt's notation, with x along a and y in the plane of a and b. e is for a held strain, and d for a free crystal. Both change sign in the inverted crystal.", "The values leave out spin–orbit coupling.", "The remaining notes are on the crystal's structure and ground state.", "The gap in r²SCAN+rVV10 is typically 20 to 30% too narrow, by our tests.", "With spin–orbit coupling a gap in r²SCAN+rVV10 is usually too narrow, so it needn't be nearer the real one than the gap without."], "caution": "Some of these results are doubtful; see the notes after them.", "values": {"largest_longitudinal_e_C_per_m2": 0.07, "largest_longitudinal_d_pC_per_N": 2.0, "largest_shear_d_pC_per_N": 5.8, "size_of_hydrostatic_d_pC_per_N": 0.0, "largest_longitudinal_g_mV_m_per_N": 30.0, "largest_thickness_coupling_k2_percent": 0.1, "largest_shear_thickness_coupling_k2_percent": 0.4, "largest_clamped_film_e31f_C_per_m2": 0.09, "largest_harvesting_figure_GPa": 0.11, "e_C_per_m2": {"e14": 0.05, "e36": 0.09}, "d_pC_per_N": {"d14": 2.4, "d36": 5.8}, "elastic_constants_GPa": {"C11": 45.0, "C12": 20.9, "C13": 28.2, "C33": 44.1, "C44": 21.9, "C66": 15.5}}, "structure": {"cell": {"a": 6.35, "c": 11.766}, "sites": [["Li", "4a", 0, 0, 0], ["Al", "4b", 0, 0, 0.5], ["Te", "8d", 0.2669, 0.25, 0.125]], "relaxed_in": "r²SCAN+rVV10", "starting_structure": "a measured one from the Crystallography Open Database"}, "ground_state": {"method": "r²SCAN+rVV10", "program": "dft", "energy_above_hull_meV_per_atom": 0, "magnetic_order": "none"}, "notes_on_the_results": {"notes": ["The longitudinal e is largest in size along (x, y, z) = (0.58, 0.58, 0.58), at +0.07 C/m². Of that, −0.47 comes from the electrons with the atoms held, and +0.54 from the atoms' shifts.", "A plate's most nearly longitudinal thickness vibration has a coupling k² of up to 0.1%, with the plate's normal along (x, y, z) = (0.59, 0.59, 0.55). Along it, the static permittivity with the cell held is 7.6, and the stiffness against stretching is 58 GPa. A shear thickness vibration's k² is up to 0.4%, with the normal along (x, y, z) = (0.74, 0.00, 0.67). Its motion is along (x, y, z) = (0.00, 1.00, 0.00), with an e of 0.07 C/m² in size and a stiffness at zero field of 18.4 GPa. The static permittivity along that normal is 7.7.", "In a film that its substrate holds in the plane, the transverse coefficient e₃₁,f, which is the charge on its faces for a stretch in the plane, is up to 0.09 C/m² in size, with the film's normal along c. With that normal, e₃₁,f is −0.09 C/m² for a stretch along (x, y, z) = (0.71, −0.71, 0.00), against +0.09 for one across that. Of the −0.09, +0.43 comes from the electrons with the atoms held, and −0.52 from the atoms' shifts, to which the vibration at 298 cm⁻¹ (86% Li, by kinetic energy) gives −0.31. The harvesting figure e₃₁,f²/ε is up to 0.11 GPa, with the normal along c, where the film's relative permittivity is 8.0.", "In size, the largest longitudinal d is 2.0 pC/N, along (x, y, z) = (0.58, 0.58, 0.58). The largest voltage coefficient g of a plate with electrodes on its faces, which is d over the free crystal's permittivity, both along its normal, is 30.0 mV m/N, along (x, y, z) = (0.58, 0.58, 0.57). The largest shear coefficient of any cut is 5.8 pC/N in size, with the field along c, and the shear in the plane normal to the field. The crystal isn't polar, so an equal pressure on all sides gives no polarisation.", "No total e here reaches 0.1 C/m², and two programs' values can differ by 0.02 C/m², so e and the figures that follow from it are rough."]}, "run_times": {"this_property": ["r²SCAN+rVV10 finite-difference Γ-point phonons with their ground state (8 atoms, 75 k-points): 1.7 min on 4 vCPUs (Intel Xeon 6975P-C).", "r²SCAN DFPT permittivity and Born charges with their ground state (8 atoms, 75 k-points, further k-points of its own for the field's response): 39 s on 4 vCPUs (Intel Xeon Platinum 8488C).", "r²SCAN+rVV10 single point with Berry-phase polarisation, 5 runs (8 atoms, 4×4×4 k-mesh): 8 to 28 s each on 4 vCPUs, summing to 75 s.", "Together these used 14 vCPU-minutes."]}}